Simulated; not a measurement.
{"formula": "K2NiSe2", "space_group": "Immm", "property": "effective masses", "method": {"name": "r²SCAN+rVV10 without spin–orbit coupling or phonons, as the bare bands' conductivity masses, averaged over each edge's carriers at 300 K", "program": "The DFT code and BoltzTraP2 26.3.1", "known_error": "We have no test on the edges of a gap that may lie between d levels, whose masses depend strongly on the functional."}, "notes": ["A carrier's mass is the harmonic mean over directions.", "The distance to the next band is the least at one k-point, among the states within 0.1 eV of the edge.", "Coordinates of k are in the reciprocal axes of the conventional cell."], "caution": "Some of these results are doubtful; see the notes after them.", "values": {"electron_mass_mₑ": 0.77, "electron_masses_by_direction_mₑ": {"along a": 0.44, "along b": 0.64, "along c": 24}, "electron_density_of_states_mass_mₑ": 3.3, "effective_density_of_conduction_states_at_300_K_per_cm3": 1.5e+20, "conduction_bottom_at": "near k = (0.26, 0.5, 0)", "distance_to_the_next_conduction_band_eV": 2.48, "hole_mass_mₑ": 2.8, "hole_masses_by_direction_mₑ": {"along a": 1.3, "along b": 3.8, "along c": 22}, "hole_density_of_states_mass_mₑ": 5.6, "effective_density_of_valence_states_at_300_K_per_cm3": 3.3e+20, "valence_top_at": "zone-boundary point k = (0, 0, 1)", "distance_to_the_next_valence_band_eV": 0.49}, "structure": {"cell": {"a": 3.559, "b": 7.327, "c": 9.603}, "sites": [["K", "4i", 0, 0, 0.3056], ["Ni", "2b", 0, 0.5, 0.5], ["Se", "4g", 0, 0.2109, 0]], "relaxed_in": "r²SCAN+rVV10", "starting_structure": "a calculated one from the Alexandria database"}, "ground_state": {"method": "r²SCAN+rVV10", "program": "dft", "energy_above_hull_meV_per_atom": 0, "magnetic_order": "none"}, "notes_on_the_results": {"notes": ["HSE06 puts the valence top at Γ, so the holes' masses may differ from these.", "The gap of these bands, 0.74 eV, is well under HSE06's with spin–orbit coupling, 1.98, but HSE06 can overstate the gaps of such compounds, so either may be the nearer.", "The remaining notes are on the crystal's structure and ground state.", "Learned potentials relaxed some other structures of this formula and put them higher, and DFT didn't calculate them, so one may still be lower.", "At its size, the gap in r²SCAN+rVV10 is typically 20 to 40% too narrow, by our tests, and can be under half the real one."]}, "run_times": {"this_property": ["r²SCAN+rVV10 single point with band energies, 3 runs (5 atoms, 288 k-points): from 7 s (bands at 1 k-point) to 11 s (bands at 120 k-points) on 4 vCPUs (AMD EPYC), summing to 28 s.", "r²SCAN+rVV10 single point with band energies, 4 runs (5 atoms, 288 k-points): from 8 s (bands at 252 k-points) to 18 s (bands at 286 k-points) on 16 vCPUs, summing to 45 s.", "BoltzTraP2, band interpolation and Boltzmann transport (5 atoms, 3 bands, 696 irreducible k-points): 32 s on 4 vCPUs (Intel Xeon).", "Together these used 16 vCPU-minutes."]}}